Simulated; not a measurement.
{"formula": "Pt3Sn2Ge2", "space_group": "C2/m", "property": "Mössbauer parameters", "of": {"nucleus": "119Sn"}, "method": {"name": "r²SCAN", "program": "dft", "known_error": "In our tests its isomer shifts missed 27 measured ones by 0.12 mm/s on average, and its splittings were typically a quarter off, and too large for tin(II)."}, "notes": ["The parameters are for atoms at rest. Velocities are for the γ ray of 23.87 keV. The splitting has the sign of eQVzz, for the excited level's tabulated quadrupole moment Q of −132 mb (Stone, IAEA, INDC(NDS)-0833, 2021).", "The isomer shift is against CaSnO₃ or SnO₂, from the density at the nucleus by a straight line that is fitted to the measured shifts of 27 sites. How well it ranks similar crystals hasn't been tested.", "Spin–orbit coupling is left out, which can move the gradients at and beside Pt and Sn. In our tests it moved some heavy elements' by next to nothing, and Bi's in Bi₂Se₃ by over half."], "values": {"sites": {"Sn": {"isomer_shift_mm_per_s": 2.07, "quadrupole_splitting_mm_per_s": 0.72, "Vzz_1e21_V_per_m2": -8.43, "asymmetry": 0.41, "Vzz_axis": "at 47° to its shortest bond (to Pt)"}}}, "structure": {"cell": {"a": 12.631, "b": 3.913, "c": 6.377, "beta": 117.51}, "sites": [["Pt", "2a", 0, 0, 0], ["Pt", "4i", 0.2489, 0, 0.2205], ["Sn", "4i", 0.1179, 0, 0.4864], ["Ge", "4i", 0.3816, 0, 0.0364]], "relaxed_in": "r²SCAN", "starting_structure": "a calculated one from the Alexandria database"}, "ground_state": {"method": "r²SCAN", "program": "dft", "energy_above_hull_meV_per_atom": 63, "magnetic_order": "none"}, "notes_on_the_results": {"notes": ["By Löwdin's projections, Sn's valence shell holds 1.54 s and 2.47 p electrons, of which the p orbital along the axis of Vzz holds 0.88 electrons, and the two across it 0.79 each on average. These counts move charge from anions to cations, so they compare only between sites with like neighbours, and to about 0.03 electron. In our tests an imbalance of under 0.2 electron followed the gradient poorly. In a few test crystals an s electron was worth about +3.6 mm/s of shift, and a p electron −0.4."]}, "run_times": {"this_property": ["r²SCAN single point with electric field gradients, 2 runs (7 atoms): 12 s (1,536 k-points) and 33 s (3,000 k-points) on 16 vCPUs (AMD EPYC).", "r²SCAN single point (7 atoms, 648 k-points): 13 s on 16 vCPUs (AMD EPYC).", "Together these used 15 vCPU-minutes."]}}